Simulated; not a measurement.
{"formula": "Ba3EuTa2O9", "space_group": "P-3m1", "property": "phonon spectrum", "method": {"name": "harmonic phonons by finite displacements in r²SCAN", "program": "Our DFT code for the forces and phonopy 4.13 for the interpolation, with our own scripts for the force constants and sums", "known_error": "In our tests of r²SCAN, 11 of 136 crystals with a measured structure had an imaginary mode, and in 7 crystals whose lowest mode was at 20i to 73i cm⁻¹, VASP's lay within 9 cm⁻¹ of it."}, "notes": ["The force constants are from frozen waves at 4 distinct wavevectors, on a superlattice that is at least 11 Å across.", "The electrons are smeared by 0.15 eV, which weakens any anomaly that comes from the Fermi surface.", "The zone's boundary is listed only where a wave doubles the cell.", "The k-points can move a metal's low modes far: in our tests a denser mesh raised one by half in one metal, and made a large imaginary one real in another.", "The dispersion's lines are in the reciprocal axes of the conventional cell, and run from Γ up to the wave that doubles the primitive cell. A point with * is interpolated, which is least sure for the lowest branches, and can make a real mode imaginary.", "A negative frequency is an imaginary one.", "The values leave out spin–orbit coupling.", "The remaining notes are on the crystal's structure and ground state.", "r²SCAN can make the volume of a compound of divalent Eu 5% too small.", "r²SCAN can choose the wrong magnetic order in a metal."], "caution": "Some of these results are doubtful; see the notes after them.", "values": {"has_imaginary_modes": true, "most_imaginary_frequency_cm-1": -87, "most_imaginary_at": "A", "highest_frequency_cm-1": 803, "optical_frequencies_at_gamma_cm-1": [-68, -25, -25, 72, 73, 74, 75, 75, 91, 91, 96, 96, 96, 99, 99, 145, 145, 161, 189, 191, 191, 210, 210, 226, 226, 235, 250, 322, 322, 377, 383, 383, 394, 501, 501, 528, 613, 613, 623, 623, 758, 782], "frequencies_at_zone_boundary_cm-1": {"A": [-87, -83, -83, 55, 55, 62, 62, 65, 85, 90, 90, 90, 98, 103, 103, 113, 113, 120, 124, 144, 144, 189, 189, 206, 230, 230, 235, 244, 244, 297, 297, 353, 354, 387, 387, 388, 502, 502, 567, 609, 609, 628, 628, 704, 803], "M": [-48, 60, 62, 64, 67, 71, 76, 78, 82, 88, 92, 105, 111, 112, 120, 127, 136, 141, 146, 165, 175, 181, 187, 202, 208, 234, 272, 279, 302, 309, 324, 331, 344, 374, 388, 417, 493, 496, 516, 609, 621, 631, 696, 735, 766], "L": [35, 43, 60, 65, 67, 70, 77, 78, 86, 86, 87, 100, 112, 120, 120, 122, 134, 152, 163, 167, 170, 174, 180, 200, 206, 240, 243, 268, 290, 311, 334, 335, 344, 381, 391, 413, 494, 498, 510, 613, 626, 630, 692, 736, 763]}, "dispersion_cm-1": {"(ζ, 0, 0)": {"ζ = 0": [-68, -25, -25, 0, 0, 0, 72, 73, 74, 75, 75, 91, 91, 96, 96, 96, 99, 99, 145, 145, 161, 189, 191, 191, 210, 210, 226, 226, 235, 250, 322, 322, 377, 383, 383, 394, 501, 501, 528, 613, 613, 623, 623, 758, 782], "ζ = 1/4*": [-48, 41, 47, 66, 68, 71, 74, 75, 80, 82, 84, 94, 100, 101, 103, 112, 125, 127, 142, 149, 163, 187, 191, 196, 210, 228, 230, 270, 274, 286, 316, 318, 351, 373, 399, 407, 499, 499, 523, 610, 622, 629, 641, 757, 774], "ζ = 1/2": [-48, 60, 62, 64, 67, 71, 76, 78, 82, 88, 92, 105, 111, 112, 120, 127, 136, 141, 146, 165, 175, 181, 187, 202, 208, 234, 272, 279, 302, 309, 324, 331, 344, 374, 388, 417, 493, 496, 516, 609, 621, 631, 696, 735, 766]}, "(ζ, ζ, 0)": {"ζ = 0": [-68, -25, -25, 0, 0, 0, 72, 73, 74, 75, 75, 91, 91, 96, 96, 96, 99, 99, 145, 145, 161, 189, 191, 191, 210, 210, 226, 226, 235, 250, 322, 322, 377, 383, 383, 394, 501, 501, 528, 613, 613, 623, 623, 758, 782], "ζ = 1/3*": [61, 61, 63, 70, 70, 73, 73, 76, 79, 84, 91, 91, 101, 101, 108, 142, 149, 149, 163, 163, 179, 188, 188, 194, 224, 274, 274, 287, 296, 310, 310, 319, 319, 392, 392, 417, 494, 502, 502, 623, 623, 623, 705, 748, 748], "ζ = 1/2": [-48, 60, 62, 64, 67, 71, 76, 78, 82, 88, 92, 105, 111, 112, 120, 127, 136, 141, 146, 165, 175, 181, 187, 202, 208, 234, 272, 279, 302, 309, 324, 331, 344, 374, 388, 417, 493, 496, 516, 609, 621, 631, 696, 735, 766]}, "(0, 0, ζ)": {"ζ = 0": [-68, -25, -25, 0, 0, 0, 72, 73, 74, 75, 75, 91, 91, 96, 96, 96, 99, 99, 145, 145, 161, 189, 191, 191, 210, 210, 226, 226, 235, 250, 322, 322, 377, 383, 383, 394, 501, 501, 528, 613, 613, 623, 623, 758, 782], "ζ = 1/4*": [-79, -64, -64, 34, 34, 45, 73, 73, 76, 83, 85, 85, 91, 99, 99, 104, 111, 111, 144, 144, 151, 191, 191, 200, 220, 220, 232, 232, 235, 289, 312, 312, 373, 385, 385, 394, 502, 502, 544, 611, 611, 626, 626, 730, 796], "ζ = 1/2": [-87, -83, -83, 55, 55, 62, 62, 65, 85, 90, 90, 90, 98, 103, 103, 113, 113, 120, 124, 144, 144, 189, 189, 206, 230, 230, 235, 244, 244, 297, 297, 353, 354, 387, 387, 388, 502, 502, 567, 609, 609, 628, 628, 704, 803]}}, "density_of_states": {"bin_width_cm-1": 50, "percent_of_modes": [3, 23, 14, 10, 7, 6, 6, 6, 2, 4, 3, 0, 7, 2, 2, 2, 0], "percent_imaginary": 1.8}, "mean_frequency_cm-1": null, "zero_point_energy_meV_per_atom": null, "vibrational_entropy_J_per_K_mol_atoms": null, "isochoric_heat_capacity_J_per_K_mol_atoms": null}, "structure": {"cell": {"a": 5.962, "c": 7.45}, "sites": [["Ba", "1a", 0, 0, 0], ["Ba", "2d", "1/3", "2/3", 0.3222], ["Eu", "1b", 0, 0, 0.5], ["Ta", "2d", "1/3", "2/3", 0.8367], ["O", "3e", 0.5, 0, 0], ["O", "6i", 0.1784, 0.8216, 0.694]], "relaxed_in": "r²SCAN", "starting_structure": "a calculated one, made by putting other elements into a structure from the Materials Project or the Crystallography Open Database and relaxing it with the learned potential PET-OMat"}, "ground_state": {"method": "r²SCAN", "program": "our DFT code", "energy_above_hull_meV_per_atom": 0, "magnetic_order": "ferromagnetic", "kind_of_order_is_decided_in_this_method": false}, "notes_on_the_results": {"notes": ["The imaginary modes weren't calculated again with more k-points, although too few can make one where the bands are steep.", "There are imaginary modes at 3 of the 4 wavevectors that were calculated. The lowest calculated mode is 87i cm⁻¹ at A. It has 100% of its kinetic energy on O, and moves the atoms mostly perpendicular to c. O moves furthest. So in r²SCAN the crystal would distort at 0 K, but that functional can invent such a mode in a magnetic metal. In our test it gave a stable ferromagnet (hcp Co) a mode of about 250i cm⁻¹ in two codes, where PBEsol has a real one at 266 cm⁻¹.", "The sums over the modes don't count as values, since they need every mode to be real. With every imaginary mode, which is 1.8% of all, taken as a real one of the same size, the sums over the zone give a mean frequency of 264 cm⁻¹, a zero-point energy of 49.1 meV per atom, and at 298 K an entropy of 29.3 and a heat capacity of 21.0 J/(K·mol of atoms). The lowest gap in the spectrum runs from 417 to 490 cm⁻¹.", "It's calculated as a metal, without LO–TO splitting, so if the real crystal has a gap, the top of each band of modes may be too low.", "The forces are those of its calculated ferromagnetic order at 0 K.", "The remaining notes are on the crystal's structure and ground state.", "The magnetic order is undecided, since the lowest states are too close to rank with confidence.", "r²SCAN puts europium's filled 4f states too high, which often closes a gap, and then makes its magnetic order unreliable. In that functional the crystal's electrons nearly fill whole bands, so the real one may well be a semiconductor.", "Spin–orbit coupling takes the ground state's density of states at the Fermi level from 0.22 to 0.37 per eV per atom."]}, "run_times": {"this_property": ["Our DFT code, r²SCAN single point, 53 runs (spin-polarised): from 20 s (15 atoms, 288 k-points) to 9.1 min (30 atoms, 144 k-points) on 16 vCPUs (Intel Xeon), summing to 3.0 h.", "phonopy, phonon spectrum and thermal properties from given force constants (15 atoms): 2 s on 4 vCPUs (AMD EPYC).", "phonopy, phonon density of states from given force constants (15 atoms): 1 s on 4 vCPUs (AMD EPYC).", "phonopy, phonon dispersion from given force constants (15 atoms): 1 s on 4 vCPUs (AMD EPYC).", "Together these used 48 vCPU-hours."]}}